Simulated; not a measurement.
{"formula": "In2Te5", "space_group": "Cc", "property": "band gap", "method": {"name": "HSE06, without phonons or spin–orbit coupling, but for the values that name the coupling", "program": "dft", "known_error": "In our tests on 150 semiconductors to which it gave 1 to 4 eV, HSE06 missed the measured gap by 0.3 eV on average, and was up to about 1 eV too narrow in ionic ones."}, "notes": ["HSE06's band edges were sought on its k-mesh, at points where the ground state's bands lie at or near their edges, and where its own levels pointed to a narrower gap. So a place that symmetry doesn't fix is usually taken from those bands, and is only rough.", "The change that spin–orbit coupling makes to the gap is from HSE06 made self-consistent with it.", "In our tests on 16 gaps under 4 eV, HSE06 with the coupling was 0.2 eV narrower than measured on average, and it can be 1 eV narrower in an ionic crystal.", "Coordinates of k are in the reciprocal axes of the conventional cell."], "values": {"band_gap_eV": 1.33, "gap_type": "indirect", "valence_top_at": "near k = (0.22, 0.04, 0.07)", "conduction_bottom_at": "near k = (0.01, 0, 0.32)", "least_direct_gap_eV": 1.64, "least_direct_gap_at": "zone-boundary point k = (0, 1, 0)", "band_gap_with_spin_orbit_eV": 1.23, "least_direct_gap_with_spin_orbit_eV": 1.44}, "structure": {"cell": {"a": 4.333, "b": 16.617, "c": 13.64, "beta": 91.17}, "sites": [["In", "4a", 0, 0.0026, 0], ["In", "4a", 0.0111, 0.3845, 0.1692], ["Te", "4a", 0.0116, 0.0102, 0.7115], ["Te", "4a", 0.024, 0.3065, 0.5897], ["Te", "4a", 0.4674, 0.3408, 0.4366], ["Te", "4a", 0.4879, 0.2701, 0.7404], ["Te", "4a", 0.4957, 0.1026, 0.458]], "relaxed_in": "r²SCAN+rVV10", "starting_structure": "a calculated one from the Materials Project"}, "ground_state": {"method": "r²SCAN+rVV10", "program": "dft", "energy_above_hull_meV_per_atom": 0, "band_gap_eV": 1.05, "band_gap_with_spin_orbit_eV": 0.96, "magnetic_order": "none"}, "run_times": {"this_property": ["HSE06 single point with band energies (14 atoms, 45 k-points, bands at 6 k-points): 67 s on 32 vCPUs (AMD EPYC).", "HSE06 single point with band energies (14 atoms, 12 k-points, bands at 2 k-points): 50 s on 16 vCPUs (AMD EPYC).", "HSE06+SOC single point with band energies (14 atoms, 12 k-points, bands at 2 k-points): 10 min on 32 vCPUs (Intel Xeon).", "Together these used 6.1 vCPU-hours."]}}